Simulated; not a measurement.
{"formula": "Ni2NbAl", "space_group": "P6_3/mmc", "property": "orbital make-up of the electronic states", "method": {"name": "r²SCAN, with Löwdin's projections of the states", "program": "our DFT code", "known_error": "In our tests on 61 crystals, our DFT code and VASP agreed within 0.05 eV on a centre and 1 point on a share nine times in ten, but another choice of orbitals often changes a share by 10 to 60% of itself, and typically moves a centre by 0.1 eV, or by 0.3 for an early metal's d and 0.7 for a metal's p."}, "notes": ["Our DFT code projects the states on free atoms' orbitals, made orthogonal by Löwdin's method, and our own script averages over energy, so counts and shares are approximate.", "A shell's centre is the mean energy of the middle 80% of its filled states, over all its element's atoms, and its marks are the means around their 10% and 90% points. Its count includes its share of the bonds, so a formally empty shell has one too.", "Energies are from the Fermi level, and states are counted down to −12 eV, or −17 for Nb 4d and Al 3p. A shell may have gaps between its marks, so its centre is a mean and needn't be a level. Weight in a distant band can pull a mark far out, and the centre too.", "Densities of states are of both spins, and are converged to about 5%, except beside narrow peaks and in dips. Those at the Fermi level are averaged over about 0.1 eV, so beside a steep edge they take in its tail.", "The rest of the states lies in shells that aren't named, such as most elements' outer s, or in no orbital, as between the atoms. Most metals' empty p shells aren't projected on, so their neighbours' counts and shares take in part of that weight."], "caution": "The crystal's structure or ground state is in some doubt; see the notes after the results.", "structure": {"cell": {"a": 4.018, "c": 7.67}, "sites": [["Ni", "4f", "1/3", "2/3", 0.5855], ["Nb", "2c", "1/3", "2/3", 0.25], ["Al", "2a", 0, 0, 0]], "relaxed_in": "r²SCAN", "starting_structure": "a calculated one from the Alexandria database"}, "values": {"filled_shells": {"Ni 3d": {"electrons_per_atom": 8.8, "centre_eV": -2.55, "lower_mark_eV": -4.0, "upper_mark_eV": -1.3}, "Nb 4d": {"electrons_per_atom": 4.3, "centre_eV": -2.81, "lower_mark_eV": -5.4, "upper_mark_eV": -0.6}, "Al 3p": {"electrons_per_atom": 2.5, "centre_eV": -3.42, "lower_mark_eV": -6.2, "upper_mark_eV": -0.7}}, "states_at_the_fermi_level_per_eV_per_atom": 0.51, "mean_states_per_eV_per_atom_in_ranges_from_the_fermi_level": {"−1.5 to 0 eV": 0.72, "−0.3 to 0 eV": 0.32, "0 to 0.3 eV": 0.67, "0 to 1.5 eV": 0.64}, "shares_at_the_fermi_level_percent": {"Ni 3d": 50, "Nb 4d": 34, "Al 3p": 12, "the rest": 3}, "states_at_the_fermi_level_per_eV_per_atom_of_its_element": {"Ni 3d": 0.51, "Nb 4d": 0.7, "Al 3p": 0.25}}, "ground_state": {"method": "r²SCAN", "program": "our DFT code", "energy_above_hull_meV_per_atom": 0, "magnetic_order": "ferromagnetic", "kind_of_order_is_decided_in_this_method": false}, "notes_on_the_results": {"notes": ["Within 1.5 eV of the Fermi level the density of states, per eV and atom and averaged over about 0.1 eV, is highest (1.68) at the lower end of that range. Within 1.5 eV of the Fermi level it is lowest (0.24) at +0.95 eV.", "The remaining notes are on the crystal's structure and ground state.", "DFT often gives a metal weak moments that the real one lacks, so this one's may not be real."]}, "run_times": {"this_property": ["Our DFT code, r²SCAN single point with density of states (8 atoms, 500 k-points, 3,249-point k-mesh for the density of states, spin-polarised): 33 s on 16 vCPUs (Intel Xeon)."]}}